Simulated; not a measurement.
{"formula": "Rb4Hf5O12", "space_group": "P-3m1", "property": "Bader charges", "method": {"name": "r²SCAN, with Bader's analysis of the density", "program": "our DFT code", "known_error": "In our tests on over 100 crystals, our DFT code's and VASP's mean charges of an element differed by 0.01 e in the median, and by about 0.3 e at most, in perchlorates, where our DFT code's match a calculation with all the electrons."}, "notes": ["Sites are numbered by element in the order of the structure's list, and are given only where an element's atoms differ by 0.05 e or more.", "A Bader charge is not an oxidation state: in a salt it's usually smaller, and in an alloy it also counts how the atoms share the space.", "Our own script averages the atoms' charges, and gives any maximum of the density on a bond between two like atoms of a non-metal or metalloid to those atoms.", "The values leave out spin–orbit coupling.", "The remaining notes are on the crystal's structure and ground state.", "The gap in r²SCAN is typically 20 to 30% too narrow, by our tests."], "values": {"mean_charges_e": {"Rb": 0.82, "Hf": 2.65, "O": -1.38}, "charges_of_unlike_sites_e": {"Hf1": 2.74, "Hf2": 2.63, "Hf3": 2.63}, "mean_basin_volumes_Å3": {"Rb": 21.3, "Hf": 10.6, "O": 14.2}}, "structure": {"cell": {"a": 5.85, "c": 10.396}, "sites": [["Rb", "2c", 0, 0, 0.3324], ["Rb", "2d", "1/3", "2/3", 0.1207], ["Hf", "1a", 0, 0, 0], ["Hf", "2d", "1/3", "2/3", 0.4772], ["Hf", "2d", "1/3", "2/3", 0.7853], ["O", "6i", 0.1655, 0.8345, 0.8793], ["O", "6i", 0.49, 0.51, 0.6218]], "relaxed_in": "r²SCAN", "starting_structure": "a calculated one from the Open Quantum Materials Database"}, "ground_state": {"method": "r²SCAN", "program": "our DFT code", "energy_above_hull_meV_per_atom": 0, "magnetic_order": "none"}, "run_times": {"this_property": ["Our DFT code, r²SCAN single point with Bader charges (21 atoms, 196 k-points): 48 s on 4 vCPUs (Intel Xeon)."]}}